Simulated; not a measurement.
{"formula": "Co2P2O7", "space_group": "P-1", "property": "electronic permittivity and Born charges", "method": {"name": "HSE06 perturbation theory, with the ions held, on the structure from r²SCAN+U (U = 2.3 eV on Co), in its magnetic order", "program": "dft", "known_error": "In our tests of HSE06 on 15 magnetic insulators, beside four in which it gave no value or didn't finish, the electronic permittivity was typically 6% from the measured one, and no crystal's mean error was much over 10%, except in two compounds of Eu, whose values were 20 and 51% too high."}, "notes": ["The indices and the reflectance, at normal incidence, hold well below the gap and above the vibrations, and the polarisability is by Clausius and Mossotti's relation. A single permittivity is a mean over directions, and the single index and the reflectance follow from the mean electronic permittivity. The principal indices are listed lowest first, and the birefringence is their spread.", "Tensors have x along a and y in the plane of a and b, and a Born tensor is that of the atom at its site's listed position, with a row for each direction of the field. An element's sites are numbered in the structure's order.", "The structure's stability wasn't tested in HSE06.", "The remaining notes are on the crystal's structure and ground state.", "The crystal's structure is within 0.1 Å of space group C2/m.", "In our tests on oxides, the gap in r²SCAN with a U missed measured ones by 0.5 eV on average, and was about as often too wide as too narrow.", "r²SCAN+U can choose the wrong magnetic order, or give one to a crystal that really has none.", "With a U, an order of the d orbitals can distort a crystal far more than it really does."], "values": {"electronic_permittivity": 3.06, "refractive_index": 1.75, "principal_refractive_indices": [1.738, 1.744, 1.762], "birefringence": 0.024, "reflectance_below_the_gap": 0.074, "electronic_polarisability_Å3_per_formula_unit": 11.6, "electronic_permittivity_tensor": [[3.03, 0.01, 0.01], [0.01, 3.08, 0.03], [0.01, 0.03, 3.06]], "born_charges_e": [{"site": "Co", "mean": 2.43, "tensor": [[2.25, 0.03, 0.08], [-0.03, 2.57, 0.04], [0.03, 0, 2.47]]}, {"site": "P", "mean": 4.03, "tensor": [[4.14, -0.11, -0.2], [-0.05, 3.95, 0.22], [-0.1, 0.27, 3.99]]}, {"site": "O1", "mean": -2.11, "tensor": [[-1.8, 0.84, 1.07], [0.84, -1.95, -1.24], [1.09, -1.24, -2.57]]}, {"site": "O2", "mean": -1.84, "tensor": [[-2.1, -0.41, -0.56], [-0.49, -1.68, -0.2], [-0.65, -0.19, -1.74]]}, {"site": "O3", "mean": -1.77, "tensor": [[-1.67, 0.63, -0.36], [0.62, -1.76, 0.36], [-0.31, 0.29, -1.87]]}, {"site": "O4", "mean": -1.79, "tensor": [[-1.71, -0.55, 0.5], [-0.48, -2.09, 0.2], [0.48, 0.27, -1.57]]}]}, "structure": {"cell": {"a": 4.496, "b": 5.277, "c": 5.306, "alpha": 103.89, "beta": 97.85, "gamma": 98.03}, "sites": [["Co", "2i", 0.4954, 0.3082, 0.6872], ["P", "2i", 0.0926, 0.7794, 0.7837], ["O", "1a", 0, 0, 0], ["O", "2i", 0.2126, 0.379, 0.376], ["O", "2i", 0.2757, 0.6173, 0.9258], ["O", "2i", 0.2803, 0.9233, 0.624]], "relaxed_in": "r²SCAN+U (U = 2.3 eV on Co)", "starting_structure": "a calculated one from the Materials Project"}, "ground_state": {"method": "r²SCAN+U", "program": "dft", "energy_above_hull_meV_per_atom": 8, "magnetic_order": "antiferromagnetic"}, "notes_on_the_results": {"notes": ["The remaining notes are on the crystal's structure and ground state.", "The crystal's relaxation began in space group C2/m with 11 atoms in the primitive cell, and didn't keep that symmetry.", "The crystal lies 8 meV per atom above another structure of this formula, a measured one (COD 2006658) in space group P2_1/c."]}, "run_times": {"this_property": ["HSE06 single point (22 atoms, 12 k-points, spin-polarised): 3.5 min on 16 vCPUs (AMD EPYC).", "HSE06 DFPT permittivity and Born charges with their ground state (22 atoms, 12 k-points, spin-polarised): 22 min on 16 vCPUs (AMD EPYC).", "Together these used 6.9 vCPU-hours."]}}